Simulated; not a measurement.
{"formula": "Ru2TaIn", "space_group": "P4/mmm", "property": "electric field gradients and quadrupole couplings", "method": {"name": "r²SCAN", "program": "dft", "known_error": "In our tests on 74 crystals, 83 quadrupole couplings of various elements lay typically 10% from the measured ones, and within 25% four times in five, though small ones can be far off."}, "notes": ["The gradients are for atoms at rest. Vzz is the tensor's principal value of largest size. A coupling is the size of eQVzz/h, for the isotope's tabulated quadrupole moment Q (Stone, IAEA, INDC(NDS)-0833, 2021).", "Spin–orbit coupling is left out, which can move the gradients at and beside Ta and In. In our tests it moved some heavy elements' by next to nothing, and Bi's in Bi₂Se₃ by over half."], "caution": "Some of these results are doubtful; see the notes after them.", "structure": {"cell": {"a": 4.432, "c": 3.233}, "sites": [["Ru", "2e", 0, 0.5, 0.5], ["Ta", "1a", 0, 0, 0], ["In", "1c", 0.5, 0.5, 0]], "relaxed_in": "r²SCAN", "starting_structure": "a calculated one from the Open Quantum Materials Database"}, "values": {"sites": {"Ru": {"Vzz_1e21_V_per_m2": -3.13, "asymmetry": 0.36, "isotope": "101Ru", "quadrupole_coupling_size_MHz": 34.8, "highest_NQR_line_MHz": 10.2}, "Ta": {"Vzz_1e21_V_per_m2": -9.01, "asymmetry": 0.0, "isotope": "181Ta", "quadrupole_coupling_size_MHz": 691, "highest_NQR_line_MHz": 148}, "In": {"Vzz_1e21_V_per_m2": 4.39, "asymmetry": 0.0, "Vzz_axis": "along c", "isotope": "115In", "quadrupole_coupling_size_MHz": 82.0, "highest_NQR_line_MHz": 13.7}}}, "ground_state": {"method": "r²SCAN", "program": "dft", "energy_above_hull_meV_per_atom": 93, "magnetic_order": "none"}, "notes_on_the_results": {"notes": ["By Löwdin's projections, In's p orbital along the axis of Vzz holds 0.71 electrons, and the two across it 0.85 each on average. These counts move charge from anions to cations, so they compare only between sites with like neighbours, and to about 0.03 electron. In our tests an imbalance of under 0.2 electron followed the gradient poorly.", "At Ru and Ta, a coarser mesh of k-points may change the gradient by up to a quarter, or by 0.04 × 10²¹ V/m² where it is small.", "The remaining notes are on the crystal's structure and ground state.", "The crystal lies 93 meV per atom above another structure of this formula, one from the Materials Project in space group Fm-3m."]}, "run_times": {"this_property": ["r²SCAN single point with electric field gradients (4 atoms, 15,552 k-points): 22 s on 16 vCPUs (Intel Xeon).", "r²SCAN single point with electric field gradients (4 atoms, 6,084 k-points): 42 s on 4 vCPUs (Intel Xeon).", "r²SCAN single point (4 atoms, 3,328 k-points): 30 s on 4 vCPUs (Intel Xeon).", "Together these used 11 vCPU-minutes."]}}